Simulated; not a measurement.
{"formula": "Rb4SnO4", "space_group": "P-1", "property": "dielectric response", "method": {"name": "r²SCAN perturbation theory, at 0 K", "program": "dft", "known_error": "In our tests against measurements, in r²SCAN, electronic permittivities of main-group and closed-shell compounds were typically 4% too high (65 crystals), and static ones under 20 were 4% off (85, mostly measured at room temperature)."}, "notes": ["The indices and the reflectance, at normal incidence, hold well below the gap and above the vibrations, and the polarisability is by Clausius and Mossotti's relation. A single permittivity is a mean over directions, and the single index and the reflectance follow from the mean electronic permittivity. The principal indices are listed lowest first, and the birefringence is their spread.", "Tensors have x along a and y in the plane of a and b, and a Born tensor is that of the atom at its site's listed position, with a row for each direction of the field. An element's sites are numbered in the structure's order.", "The listed frequencies are harmonic, at Γ and transverse, with each degenerate set given once. Stability away from Γ wasn't calculated.", "The values leave out spin–orbit coupling.", "The remaining notes are on the crystal's structure and ground state.", "The gap in r²SCAN is typically 20 to 30% too narrow, by our tests."], "structure": {"cell": {"a": 6.787, "b": 6.816, "c": 10.127, "alpha": 71.57, "beta": 79.09, "gamma": 66.5}, "sites": [["Rb", "2i", 0.2139, 0.4658, 0.1217], ["Rb", "2i", 0.2371, 0.2633, 0.5318], ["Rb", "2i", 0.2572, 0.9114, 0.3374], ["Rb", "2i", 0.278, 0.0065, 0.9426], ["Sn", "2i", 0.2747, 0.6564, 0.7475], ["O", "2i", 0.039, 0.7999, 0.8745], ["O", "2i", 0.1266, 0.6632, 0.5957], ["O", "2i", 0.4497, 0.3529, 0.8505], ["O", "2i", 0.4613, 0.8348, 0.6881]], "relaxed_in": "r²SCAN", "starting_structure": "a measured one from the Crystallography Open Database"}, "values": {"static_permittivity": 7.96, "electronic_permittivity": 2.81, "ionic_permittivity": 5.15, "refractive_index": 1.68, "principal_refractive_indices": [1.668, 1.673, 1.688], "birefringence": 0.02, "reflectance_below_the_gap": 0.064, "electronic_polarisability_Å3_per_formula_unit": 18.3, "static_permittivity_tensor": [[8.17, -0.19, -0.04], [-0.19, 7.9, 0.57], [-0.04, 0.57, 7.82]], "electronic_permittivity_tensor": [[2.83, -0.01, 0.02], [-0.01, 2.8, -0.02], [0.02, -0.02, 2.8]], "born_charges_e": [{"site": "Rb1", "mean": 1.17, "tensor": [[1.31, 0.04, 0.09], [0.02, 0.96, -0.11], [0.06, -0.1, 1.24]]}, {"site": "Rb2", "mean": 1.18, "tensor": [[1.13, -0.01, 0], [-0.04, 1.27, 0.01], [0.08, 0.07, 1.14]]}, {"site": "Rb3", "mean": 1.19, "tensor": [[1.14, -0.11, -0.02], [-0.08, 1.19, -0.01], [-0.06, -0.07, 1.23]]}, {"site": "Rb4", "mean": 1.2, "tensor": [[1.11, 0.05, -0.01], [0.09, 1.33, 0.11], [-0.04, 0.11, 1.16]]}, {"site": "Sn", "mean": 2.69, "tensor": [[2.77, 0.01, 0.07], [-0.01, 2.64, -0.05], [0.08, -0.06, 2.66]]}, {"site": "O1", "mean": -1.88, "tensor": [[-1.86, 0.25, 0.16], [0.25, -1.87, -0.35], [0.19, -0.31, -1.91]]}, {"site": "O2", "mean": -1.85, "tensor": [[-1.89, -0.09, -0.38], [-0.14, -1.61, -0.14], [-0.46, -0.14, -2.05]]}, {"site": "O3", "mean": -1.85, "tensor": [[-1.59, 0.16, -0.13], [0.19, -2.22, 0.38], [-0.1, 0.32, -1.74]]}, {"site": "O4", "mean": -1.85, "tensor": [[-2.13, -0.31, 0.24], [-0.28, -1.7, 0.15], [0.25, 0.2, -1.73]]}], "infrared_active_frequencies_cm-1": [51, 61, 65, 71, 77, 85, 91, 95, 107, 110, 122, 131, 153, 157, 181, 240, 252, 261, 281, 302, 576, 577, 599, 635], "permittivity_that_each_adds": [0.25, 0.19, 0.15, 0.12, 0.11, 0.16, 0.15, 0.04, 0.25, 1.0, 0.6, 0.47, 0.05, 0.03, 0.0, 0.29, 0.36, 0.16, 0.33, 0.09, 0.12, 0.13, 0.11, 0.01], "other_optical_frequencies_cm-1": [42, 45, 58, 61, 65, 69, 75, 81, 88, 94, 103, 115, 121, 128, 134, 153, 171, 179, 231, 256, 269, 284, 309, 577, 586, 615, 635], "highest_polar_longitudinal_frequency_cm-1": 647}, "ground_state": {"method": "r²SCAN", "program": "dft", "energy_above_hull_meV_per_atom": 0, "magnetic_order": "none"}, "notes_on_the_results": {"notes": ["Of the 5.15 that the ions add to the mean permittivity, 1.00 comes from the vibration at 110 cm⁻¹ (kinetic energy 39% Rb, 37% Sn and 24% O), 0.60 from that at 122 cm⁻¹ (48% Rb, 35% Sn and 17% O) and 0.47 from that at 131 cm⁻¹ (60% Rb, 21% O and 19% Sn). The lowest vibration that adds 0.1 or more is at 51 cm⁻¹ (94% Rb), and adds 0.25. The polar vibrations' mean frequency, weighted by what each adds and taken over inverse squares, is 105 cm⁻¹.", "The lowest optical vibration's kinetic energy is 87% Rb and 11% O, and the highest one's 99% O.", "The structure's symmetry forbids piezoelectricity."]}, "run_times": {"this_property": ["r²SCAN DFPT Γ-point phonons, permittivity and Born charges with their ground state (18 atoms, 48 k-points, further k-points of its own for the field's response): 77 s on 16 vCPUs (AMD EPYC)."]}}